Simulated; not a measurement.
{"material": "amorphous SiO₂/largely crystalline HfO₂ with an oxide layer of 75% Tc and 25% Na", "family": "dipole layers between amorphous silica and largely crystalline hafnia", "design": {"dopant": "Na", "codopant": "Tc", "share": 75}, "added_cations_1e14_per_cm2": {"Na": 1.81, "Tc": 5.44}, "method": "Learned potentials made this structure. NEP89 quenched the two films, and PET-MAD relaxed them, and then, with every mass set to 25 u, melted the middle of the stack at 5000 K, held it at 3200 K for 4.5 ps, cooled it to 1400 K in 9 ps and then to 100 K, and relaxed it. r²SCAN at 500 eV (PAW, Γ point, dipole correction) then relaxed it for up to 12 steps, towards 0.12 eV/Å. Atoms tagged 0 stayed where the potentials put them, and those tagged 2 moved as one body. The undoped stacks' and crystalline oxides' values were calculated beforehand in the DFT code, with the same PAW files. A threshold shift is the vacuum step of a blank, which is the same stack with a layer of HfO₂, less this stack's. In trials with Tc alone, no chain of bonds joined the silica to the hafnia in 8 of 11 cells. The shift of such a cell is that of two separate faces with the oxide between them, and not of a bonded gate stack.", "check_against_measurements": "This method missed its check: for six elements, differences between mean shifts were 0.32 V off, where 0.25 was allowed and predicting no change gives 0.44. That supports a large change's direction, and not its size. The other quantities are unchecked. No measured shift was compared for Na. No measured shift was compared for Tc.", "limits": "There is no silicon channel, gate metal or fixed charge, and the layer was put at the interface by hand. The potentials have no explicit long-range electrostatics. PET-MAD's energies favour large dipoles more than r²SCAN's do, so it probably exaggerates differences between layers. The slab's free faces can set its gap. The melt's height is fixed by an assumed volume for each oxide, which the added thickness mostly repeats.", "note": "This is one small glass. Its step scatters from glass to glass by 0.6 to 1.2 V, depending on the layer, so only the mean of many is a prediction. A state's shares are as the DFT code divides it among the atoms, and another division would give other shares.", "zero_of_the_shifts": "The blank only adds HfO₂ to HfO₂, which should shift nothing, yet its vacuum step lies 0.26 ± 0.05 V from that of the stack with no layer, for an unknown cause. So the zero of these shifts is unsure by about that much, and those from the blank were mostly more negative than the measured ones.", "r2SCAN": {"vacuum_step_hafnia_less_silica_eV": -1.123, "slab_gap_eV": 1.906, "highest_filled_state_shares": {"Si": 0.0, "O": 0.95, "Hf": 0.03, "Tc": 0.01, "Na": 0.0}, "lowest_empty_state_shares": {"Si": 0.0, "O": 0.49, "Hf": 0.03, "Tc": 0.48, "Na": 0.0}, "threshold_shift_V": -0.969, "largest_force_left_eV_per_angstrom": 0.539, "dopants": {"Na": {"effective_coordination_number": 5.11, "oxygen_bond_angstrom": 2.449, "share_of_its_oxygens_on_Si": 0.17, "share_of_its_oxygens_on_Hf": 0.25}, "Tc": {"effective_coordination_number": 3.92, "oxygen_bond_angstrom": 1.712, "share_of_its_oxygens_on_Si": 0.0, "share_of_its_oxygens_on_Hf": 0.38}}, "Si_O_Si_bridges": 48, "oxygens_on_one_Si": 0, "O_O_bonds": 0}, "structure_from_the_learned_potentials": {"cell_angstrom": [10.5, 10.5, 31.0], "elements": "Si O Si Si Si O O O O Si O O Si O O O O O Si O O Si O O Si Si O Si O Si O O O O Si O O Si O Si O O O Si Si O Si Si Si O Si O O O Si O O O O O O O O Si O O O O O Si O O O Hf Hf Hf Hf Hf Hf O Hf O Hf O O O O O Hf Hf O O O O Hf O O O Hf O O O O O Hf O O O O Hf Hf Hf Hf O O O O O O O O Hf O Hf O O O Hf O O O O Hf O O O O Hf O Hf O O Hf O O O O Tc Tc Tc O O O Na O Na O O O O Tc O O O O O O O O Tc Tc O O O", "tags": "111101100011101111100011001001100010010001111001001111000110010000110111121221211111212122211222211112121211212212112211112112211122112222221222111111111111111111111111111111", "positions_angstrom": [[9.328, 8.679, 11.645], [8.833, 10.198, 11.75], [6.608, 7.663, 11.781], [2.284, 7.268, 9.355], [8.864, 7.868, 6.242], [10.148, 2.059, 11.721], [1.667, 5.997, 10.163], [5.533, 2.681, 6.579], [7.373, 4.471, 5.939], [2.384, 2.802, 8.794], [3.042, 9.498, 12.62], [9.295, 3.961, 10.228], [5.076, 4.938, 11.604], [10.433, 10.126, 8.47], [4.485, 10.026, 10.36], [8.735, 1.237, 9.662], [9.357, 8.091, 10.115], [3.234, 1.684, 9.583], [8.062, 7.477, 9.314], [9.747, 3.645, 5.29], [7.304, 3.575, 8.383], [9.928, 2.061, 5.67], [5.949, 6.211, 12.127], [0.338, 8.767, 12.241], [4.35, 5.27, 8.699], [6.373, 3.944, 7.089], [2.322, 8.449, 10.455], [0.784, 9.171, 7.458], [3.167, 4.187, 8.58], [2.0, 5.557, 11.714], [0.872, 4.412, 11.972], [6.188, 0.344, 5.56], [8.029, 0.079, 7.406], [1.421, 7.861, 8.143], [0.135, 3.395, 10.934], [2.064, 2.247, 7.331], [4.922, 0.519, 7.913], [5.953, 2.026, 11.75], [10.311, 8.581, 6.321], [8.949, 4.845, 6.072], [3.718, 6.763, 8.778], [2.019, 6.919, 12.602], [8.139, 7.803, 12.385], [8.528, 4.509, 8.934], [4.609, 0.858, 9.452], [1.906, 10.106, 6.774], [2.13, 1.106, 6.198], [8.823, 1.223, 11.285], [5.07, 1.144, 6.413], [5.334, 5.141, 7.43], [4.515, 9.898, 11.976], [5.607, 8.787, 12.391], [5.733, 1.788, 10.159], [7.928, 5.892, 9.472], [7.746, 10.481, 5.8], [3.649, 1.097, 5.614], [9.071, 6.394, 5.566], [5.232, 4.932, 10.001], [5.578, 3.524, 12.217], [9.815, 1.931, 7.299], [0.899, 1.515, 5.199], [4.99, 0.897, 12.537], [9.45, 4.824, 7.629], [9.256, 0.728, 8.238], [8.181, 7.773, 7.727], [7.981, 8.925, 5.36], [3.488, 4.965, 11.915], [7.525, 1.848, 12.011], [8.751, 1.072, 5.083], [1.916, 8.436, 12.027], [6.76, 7.986, 10.168], [1.091, 3.025, 9.697], [3.356, 9.142, 16.535], [7.034, 9.191, 25.488], [3.532, 4.941, 21.722], [8.784, 6.607, 24.389], [5.282, 1.355, 24.387], [5.236, 2.52, 20.616], [5.282, 6.604, 24.39], [7.893, 9.29, 19.827], [7.003, 5.0, 21.817], [8.799, 1.096, 22.22], [8.611, 2.364, 20.521], [8.91, 3.776, 21.941], [1.781, 10.486, 25.858], [8.876, 9.016, 22.088], [0.037, 5.198, 23.91], [1.783, 6.393, 22.27], [0.033, 9.194, 25.489], [1.782, 6.605, 24.394], [0.029, 10.447, 23.905], [0.056, 6.305, 20.412], [10.47, 8.808, 19.926], [3.531, 10.442, 23.903], [0.033, 3.941, 25.491], [7.034, 2.468, 24.099], [1.78, 2.792, 25.914], [5.246, 6.359, 22.159], [1.678, 7.499, 20.537], [9.663, 2.516, 14.966], [8.757, 6.404, 18.597], [8.784, 8.042, 25.916], [9.855, 3.78, 19.401], [5.282, 10.484, 25.86], [8.847, 7.554, 20.621], [0.034, 7.724, 24.099], [3.994, 3.965, 20.092], [6.655, 1.772, 15.888], [8.781, 10.484, 25.863], [7.11, 10.215, 21.742], [8.784, 1.356, 24.388], [3.533, 9.191, 25.487], [0.076, 10.294, 21.759], [1.782, 8.045, 25.917], [5.303, 9.165, 21.37], [1.737, 3.9, 21.589], [7.035, 10.441, 23.903], [3.532, 7.717, 24.101], [1.85, 9.096, 21.703], [3.456, 6.576, 20.29], [7.024, 6.588, 20.443], [5.242, 7.489, 20.336], [0.032, 2.475, 24.096], [3.471, 0.028, 21.724], [1.709, 1.017, 22.263], [7.034, 7.718, 24.1], [8.78, 5.233, 25.86], [9.367, 10.08, 18.581], [10.397, 5.054, 16.877], [4.492, 5.864, 16.355], [5.283, 2.792, 25.913], [3.529, 5.19, 23.907], [0.111, 4.898, 21.879], [5.308, 3.812, 22.217], [7.03, 5.192, 23.905], [3.532, 2.468, 24.1], [5.281, 5.233, 25.863], [3.531, 3.94, 25.49], [8.784, 2.792, 25.916], [1.78, 1.357, 24.385], [5.529, 2.559, 18.315], [5.283, 8.043, 25.914], [7.033, 3.939, 25.488], [1.782, 5.234, 25.87], [1.717, 7.387, 18.094], [3.682, 1.226, 20.229], [0.72, 2.332, 17.232], [0.106, 1.482, 15.892], [3.265, 4.686, 16.196], [6.724, 7.883, 16.859], [10.082, 0.879, 20.036], [7.951, 4.011, 17.349], [1.401, 0.889, 14.94], [2.088, 2.891, 19.345], [8.191, 8.748, 17.308], [3.643, 1.254, 14.569], [1.095, 10.073, 17.876], [2.474, 4.497, 17.705], [5.96, 8.7, 15.612], [3.907, 3.157, 15.682], [6.61, 1.481, 17.539], [2.139, 5.214, 15.043], [8.267, 1.434, 18.303], [6.93, 1.19, 20.435], [5.674, 7.689, 18.301], [7.032, 3.696, 20.256], [9.586, 0.159, 16.488], [7.219, 6.424, 16.221], [5.924, 10.453, 17.731], [9.246, 4.823, 18.059], [2.41, 8.949, 17.905], [5.243, 1.068, 22.297], [3.28, 9.065, 19.439], [8.758, 6.313, 22.275]]}, "structure_after_r2SCAN": {"cell_angstrom": [10.5, 10.5, 31.0], "elements": "Si O Si Si Si O O O O Si O O Si O O O O O Si O O Si O O Si Si O Si O Si O O O O Si O O Si O Si O O O Si Si O Si Si Si O Si O O O Si O O O O O O O O Si O O O O O Si O O O Hf Hf Hf Hf Hf Hf O Hf O Hf O O O O O Hf Hf O O O O Hf O O O Hf O O O O O Hf O O O O Hf Hf Hf Hf O O O O O O O O Hf O Hf O O O Hf O O O O Hf O O O O Hf O Hf O O Hf O O O O Tc Tc Tc O O O Na O Na O O O O Tc O O O O O O O O Tc Tc O O O", "tags": "111101100011101111100011001001100010010001111001001111000110010000110111121221211111212122211222211112121211212212112211112112211122112222221222111111111111111111111111111111", "positions_angstrom": [[9.335, 8.67, 11.64], [8.842, 10.189, 11.736], [6.615, 7.657, 11.762], [2.284, 7.265, 9.355], [8.864, 7.868, 6.242], [10.15, 2.051, 11.716], [1.665, 6.005, 10.175], [5.533, 2.681, 6.579], [7.373, 4.471, 5.939], [2.384, 2.802, 8.794], [3.053, 9.501, 12.608], [9.295, 3.95, 10.219], [5.075, 4.935, 11.601], [10.433, 10.126, 8.47], [4.48, 10.019, 10.338], [8.734, 1.238, 9.659], [9.367, 8.08, 10.111], [3.233, 1.684, 9.584], [8.072, 7.47, 9.31], [9.747, 3.645, 5.29], [7.304, 3.575, 8.383], [9.928, 2.061, 5.67], [5.947, 6.212, 12.113], [0.343, 8.755, 12.239], [4.35, 5.27, 8.699], [6.373, 3.944, 7.089], [2.33, 8.447, 10.454], [0.784, 9.171, 7.458], [3.167, 4.187, 8.58], [1.996, 5.555, 11.728], [0.868, 4.406, 11.954], [6.188, 0.344, 5.56], [8.029, 0.079, 7.406], [1.421, 7.861, 8.143], [0.133, 3.386, 10.926], [2.064, 2.247, 7.331], [4.922, 0.519, 7.913], [5.953, 2.023, 11.745], [10.311, 8.581, 6.321], [8.949, 4.845, 6.072], [3.718, 6.763, 8.778], [2.041, 6.926, 12.601], [8.14, 7.799, 12.375], [8.527, 4.506, 8.933], [4.609, 0.862, 9.451], [1.906, 10.106, 6.774], [2.13, 1.106, 6.198], [8.824, 1.218, 11.284], [5.07, 1.144, 6.413], [5.334, 5.141, 7.43], [4.522, 9.895, 11.952], [5.616, 8.787, 12.353], [5.735, 1.788, 10.152], [7.935, 5.889, 9.476], [7.746, 10.481, 5.8], [3.649, 1.097, 5.614], [9.071, 6.394, 5.566], [5.232, 4.932, 9.999], [5.574, 3.519, 12.21], [9.815, 1.931, 7.299], [0.899, 1.515, 5.199], [4.99, 0.887, 12.511], [9.45, 4.824, 7.629], [9.256, 0.728, 8.238], [8.181, 7.773, 7.727], [7.981, 8.925, 5.36], [3.487, 4.963, 11.907], [7.524, 1.842, 12.004], [8.751, 1.072, 5.083], [1.922, 8.437, 12.025], [6.767, 7.986, 10.152], [1.087, 3.013, 9.691], [3.116, 9.495, 16.172], [6.649, 9.131, 25.116], [3.147, 4.917, 21.33], [8.399, 6.547, 24.017], [4.896, 1.295, 24.014], [4.865, 2.471, 20.256], [4.897, 6.544, 24.018], [7.27, 9.068, 19.498], [6.6, 4.925, 21.458], [8.425, 1.06, 21.863], [8.22, 2.319, 20.152], [8.549, 3.726, 21.54], [1.396, 10.426, 25.485], [8.526, 8.967, 21.658], [-0.348, 5.138, 23.537], [1.362, 6.363, 21.864], [-0.352, 9.133, 25.116], [1.397, 6.545, 24.021], [-0.356, 10.387, 23.532], [-0.374, 6.176, 19.988], [9.939, 8.657, 19.386], [3.145, 10.382, 23.53], [-0.352, 3.881, 25.118], [6.648, 2.408, 23.726], [1.395, 2.732, 25.542], [4.853, 6.305, 21.789], [1.229, 7.382, 20.026], [9.184, 1.782, 14.736], [8.31, 6.286, 18.174], [8.399, 7.982, 25.543], [9.363, 3.635, 18.873], [4.897, 10.423, 25.487], [8.41, 7.423, 20.247], [-0.352, 7.664, 23.726], [3.623, 3.93, 19.719], [5.94, 1.577, 15.454], [8.395, 10.424, 25.491], [6.717, 10.153, 21.383], [8.399, 1.296, 24.016], [3.148, 9.131, 25.115], [-0.316, 10.262, 21.37], [1.397, 7.985, 25.545], [4.96, 9.054, 21.214], [1.36, 3.846, 21.215], [6.649, 10.381, 23.531], [3.147, 7.657, 23.729], [1.46, 9.078, 21.02], [3.079, 6.592, 19.922], [6.618, 6.457, 20.076], [4.886, 7.483, 19.991], [-0.353, 2.415, 23.723], [3.121, -0.051, 21.35], [1.328, 0.913, 21.896], [6.648, 7.658, 23.727], [8.394, 5.173, 25.488], [8.752, 9.883, 18.276], [9.839, 4.884, 16.37], [4.052, 5.719, 15.902], [4.898, 2.731, 25.54], [3.144, 5.13, 23.535], [-0.25, 4.849, 21.527], [4.908, 3.76, 21.856], [6.645, 5.132, 23.532], [3.146, 2.408, 23.727], [4.895, 5.173, 25.49], [3.146, 3.88, 25.118], [8.399, 2.732, 25.544], [1.395, 1.297, 24.012], [5.139, 2.468, 17.973], [4.898, 7.982, 25.541], [6.648, 3.879, 25.116], [1.397, 5.174, 25.497], [1.522, 7.84, 17.872], [3.315, 1.188, 19.903], [0.435, 2.309, 16.784], [-0.068, 1.142, 15.66], [2.749, 4.614, 15.959], [6.283, 7.718, 16.412], [9.546, 0.737, 19.63], [7.369, 3.929, 16.906], [1.233, 0.729, 14.645], [1.78, 2.828, 18.882], [7.658, 8.739, 16.838], [3.554, 1.073, 14.559], [1.541, 10.634, 18.114], [1.932, 4.758, 17.471], [5.397, 8.506, 15.233], [3.305, 2.98, 15.742], [6.082, 1.33, 17.112], [1.682, 4.98, 14.688], [7.791, 1.228, 17.654], [6.581, 1.1, 20.012], [5.326, 7.419, 17.863], [6.641, 3.62, 19.9], [9.872, -0.309, 16.55], [6.874, 6.323, 15.714], [5.411, 10.328, 17.433], [8.704, 4.698, 17.575], [2.476, 9.288, 17.709], [4.895, 1.021, 21.918], [3.588, 9.107, 19.066], [8.376, 6.252, 21.914]]}, "run_times": ["melt and quench of 2 cells with the learned potential PET-MAD, 64 runs (174 atoms): 2,402 to 5,936 s each on 4 vCPUs (AMD EPYC, Intel Xeon).", "r²SCAN relaxation, 128 runs (174 atoms): 200 to 1,229 s each on 16 vCPUs (AMD EPYC, Intel Xeon).", "HSE06 single point, 3 runs (174 atoms): 1,116 to 1,695 s each on 16 vCPUs (Intel Xeon)."]}